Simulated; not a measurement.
{"formula": "Ca4Pt2AgAu", "space_group": "R-3m", "property": "Mössbauer parameters", "of": {"nucleus": "197Au"}, "method": {"name": "r²SCAN", "program": "dft", "known_error": "In our tests on ten salts, and no alloy, its splittings missed the measured ones by 0.4 mm/s on average, and by as much where they were small."}, "notes": ["The parameters are for atoms at rest. They are calculated with harder PAW data than usual. Velocities are for the γ ray of 77.3 keV. The splitting has the sign of eQVzz, for the ground level's tabulated quadrupole moment Q of +547 mb (Stone, IAEA, INDC(NDS)-0833, 2021).", "Spin–orbit coupling is left out, which can move the gradients at and beside Pt and Au. In our tests it moved some heavy elements' by next to nothing, and Bi's in Bi₂Se₃ by over half.", "The line was fitted to shifts from −1.47 to +2.45 mm/s, so one outside that range may be further off."], "values": {"sites": {"Au": {"isomer_shift_mm_per_s": null}}}, "structure": {"cell": {"a": 5.01, "c": 24.593}, "sites": [["Ca", "6c", 0, 0, 0.1264], ["Ca", "6c", 0, 0, 0.3764], ["Pt", "6c", 0, 0, 0.2527], ["Ag", "3a", 0, 0, 0], ["Au", "3b", 0, 0, 0.5]], "relaxed_in": "r²SCAN", "starting_structure": "a calculated one from the Alexandria database"}, "ground_state": {"method": "r²SCAN", "program": "dft", "energy_above_hull_meV_per_atom": 37, "magnetic_order": "none"}, "notes_on_the_results": {"notes": ["At Au the isomer shift comes out as +7.16 mm/s.", "At Au the calculation gives a quadrupole splitting of +0.02 mm/s, from Vzz = +0.22 along c (towards a neighbouring Ca) and η = 0 (a coarser mesh of k-points changes it by 0.06 mm/s), with Vzz in 10²¹ V/m². The mesh changes the quadrupole splitting by more than its size, so it isn't given as a value.", "By Löwdin's projections, Au's d orbitals hold 9.70 electrons, and dxy + dx²−y² − (dxz + dyz)/2 − dz² is 0.00, with z along the axis of Vzz. These counts move charge from anions to cations, so they compare only between sites with like neighbours, and to about 0.03 electron. A positive imbalance makes Vzz more positive, but uneven p orbitals, which aren't counted, often outweigh it.", "The isomer shift is against a source in Pt, from the density at the nucleus by a straight line that is fitted to the measured shifts of 12 sites. It misses those by nearly a fifth of their range, so the shift isn't given as a value."]}, "run_times": {"this_property": ["r²SCAN single point with electric field gradients, 2 runs (8 atoms, 800 eV cutoff): 20 s (2,048 k-points) and 36 s (1,323 k-points) on 16 vCPUs.", "r²SCAN single point (8 atoms, 500 k-points): 11 s on 4 vCPUs (AMD EPYC).", "Together these used 16 vCPU-minutes."]}}